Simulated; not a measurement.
{"formula": "Y2RhSi", "space_group": "Amm2", "property": "optical response and colour of a metal", "method": {"name": "r²SCAN", "program": "dft", "known_error": "In our tests on 21 metals, its reflectance near 633 nm missed the measured one by 4 percentage points in the median, but by 19 to 28 in copper, TiN and AuAl₂, and in an earlier test by 38 in VN."}, "notes": ["The spectrum is that of independent particles, without local fields or spin–orbit coupling. The free electrons' damping isn't calculated, but taken as 0.1 eV. The transitions between bands are smeared by 0.1 eV, and their lifetimes, which would smooth peaks and dips, are left out.", "A reflectance is a flat surface's at normal incidence, and the colour is that of its mirror reflection in daylight. They and ε are means over polarisations. The film is free-standing and has that mean ε, and the sunlight is AM1.5G. The sphere is far smaller than the wavelength, and a value for a range is a mean over photon energy.", "The lowest plasmon is taken as the first energy at which ε₁ rises through zero with an ε₂ under 2, or under 5 if that zero is sharp. The strongest peak of energy loss can lie far higher. Over 8 eV ε₁ often grazes zero, so the plasmon can be many eV wide, and another zero could have counted. Its energy hasn't been tested against measurement."], "values": {"unscreened_plasma_energy_of_free_electrons_eV": 2.97, "least_unscreened_plasma_energy_over_polarisations_eV": 2.12, "polarisation_of_plasmon_and_onset": "along a", "lowest_plasmon_eV": 14.74, "interband_onset_eV": null, "reflectance_percent": {"450 nm": 50, "550 nm": 58, "633 nm": 57, "650 nm": 58}, "permittivity_at_633_nm": {"ε1": -4.9, "ε2": 18}, "interband_ε2": {"0.5 eV": 63, "0.75 eV": 42, "1 eV": 35, "1.25 eV": 36, "1.5 eV": 30, "2 eV": 17, "3 eV": 9.7, "5 eV": 6.5}, "plasmonic_quality_−ε1/ε2_at_633_nm": 0.27, "colour_CIELAB": {"L*": 80, "a*": -4, "b*": 6, "C*": 7}, "sunlight_absorbed_by_an_opaque_piece_percent": 41, "daylight_through_a_10_nm_film_percent": 26, "width_of_hyperbolic_range_eV": 0.0, "absorption_of_a_small_sphere_in_water_um2_per_um3": {"400 to 700 nm": 20, "700 to 1350 nm": 4.7}, "mean_interband_ε2_from_800_to_2500_nm": 39}, "structure": {"cell": {"a": 3.998, "b": 4.14, "c": 10.601}, "sites": [["Y", "2a", 0, 0, 0], ["Y", "2b", 0.5, 0, 0.2807], ["Rh", "2a", 0, 0, 0.7149], ["Si", "2b", 0.5, 0, 0.5736]], "relaxed_in": "r²SCAN", "starting_structure": "a calculated one from the Alexandria database"}, "ground_state": {"method": "r²SCAN", "program": "dft", "energy_above_hull_meV_per_atom": 31, "magnetic_order": "none"}, "notes_on_the_results": {"notes": ["The free electrons' plasma energy is 2.97 eV (3.4 along a, 3.2 along b and 2.1 along c). The plasmon is given for light polarised along a, where the crystal conducts best. That polarisation's ε₁ first rises through zero at 0.32 eV, but with an ε₂ of 109 that is too damped to count as a plasmon. The lowest zero that is sharp, or has little loss, is the plasmon at 14.74 eV.", "For light polarised along a, the ε₂ of the transitions between bands is already over 1 at 0.3 eV, the lowest energy that is looked at, so no onset is given. A clear window, in which it stays under 1 just above the plasmon, is looked for only where the plasmon lies under 5 eV.", "At 633 nm, by axis, ε is −12 + 20i along a, −0.31 + 15i along b and −2.7 + 19i along c. Depending on the polarisation, it reflects 67% along a, 49% along b and 56% along c, a contrast of 18 points.", "The absorption of a small sphere of it in water has no strong, clear peak between 0.5 and 5 eV, but rises to 62 μm² per μm³ by 5 eV. The sphere's plasmon needs ε₁ near −3.5 and a small ε₂.", "From 3.89 eV to 5.78 eV, ε₁ is negative for one polarisation and positive for another, and that is the widest of several such stretches. But to count as hyperbolic it has to be larger in size than ε₂ in both, and no such range is 0.05 eV wide. Within that stretch it comes nearest at 4.31 eV, where ε is −1.0 + 5.2i along a, 1.4 + 7.1i along b and −1.2 + 7.5i along c."]}, "run_times": {"this_property": ["r²SCAN single point with independent-particle optics (4 atoms, 672 k-points, 336-point k-mesh for the optics, 63 bands, k·p interpolation between the k-points): 40 s on 4 vCPUs (AMD EPYC)."]}}